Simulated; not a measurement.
{"formula": "GdFe3(BO3)4", "space_group": "R32", "property": "the elastic constants, and the bulk, shear and Young's moduli", "method": {"name": "small strains, starting from the crystal as relaxed in PBE", "program": "our DFT code", "run_in": "PBE", "as_run": ["Our DFT code strained the relaxed crystal, in PBE."], "by_quantity": ["bulk modulus: PBE, Hill's mean"], "in_general": "The cell is strained slightly along each independent direction, its atoms are relaxed, and the elastic constants are read from the stresses, in the ground state's own method and magnetic order. The moduli are Hill's means for a dense polycrystal at 0 K. They say how a perfect crystal gives at first, and nothing of when it yields or breaks. Our DFT code, VASP or ABINIT gives the forces and stresses, and our own scripts fit the constants to them. Outside our DFT code they also relax the atoms, and they correct VASP's stress for its cutoff."}, "notes": ["Our DFT code strained the relaxed crystal, in PBE."], "values": {"bulk_modulus_in_GPa": 156, "shear_modulus_in_GPa": 49, "Young's_modulus_in_GPa": 133}, "structure": {"cell": {"a": 9.639, "c": 7.692}, "sites": [["Gd", "3a", 0, 0, 0], ["Fe", "9d", 0.5481, 0, 0], ["B", "3b", 0, 0, 0.5], ["B", "9e", 0.4496, 0, 0.5], ["O", "9e", 0.5931, 0, 0.5], ["O", "9e", 0.8562, 0, 0.5], ["O", "18f", 0.023, 0.2104, 0.1825]], "relaxed_in": "PBE", "starting_structure": "a measured one from the Crystallography Open Database"}, "notes_on_the_results": {"notes": ["Elastic constants in GPa (atoms relaxed under strains of about 1%, x along a and y in the plane of a and b): C₁₁ = 286, C₁₂ = 167, C₁₃ = 93.6, C₃₃ = 186, C₄₄ = 39.5, C₁₄ = 19.8.", "A polycrystal, by Hill's mean: bulk modulus 156 GPa, shear modulus 48.9 GPa, Young's modulus 133 GPa, Poisson's ratio 0.36."]}, "run_times": {"this_calculation": ["Our DFT code, PBE relaxation in a fixed cell for the elastic constants, 5 runs (40 atoms, 50 k-points, spin-polarised): from 33 s (4 steps) to 1.8 min (5 steps) on 16 vCPUs (AMD EPYC), summing to 7.0 min."]}}